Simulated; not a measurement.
{"formula": "Zn4B2S6O25", "space_group": "P-3", "property": "large polarons", "method": {"name": "r²SCAN, by Fröhlich's model and Feynman's solution of it, from the band masses, the Born charges and the vibrations at Γ", "program": "dft", "known_error": "In our tests on six simple semiconductors and halides, the electrons' coupling lay within 20% of the value that follows from measurements in five (listed by Devreese, arXiv:cond-mat/0004497) and was half of it in CuCl (whose measured phonon we took from memory), and holes, edges of d or f bands and compounds of Pb, Bi or Po weren't tested."}, "notes": ["Masses are in electron masses, at the polar phonons' energy from each band edge, and α is the Fröhlich coupling. The model leaves out short-range forces, which can trap a carrier whatever its α.", "The remaining notes are on the crystal's structure and ground state.", "The gap in r²SCAN is typically 20 to 30% too narrow, by our tests."], "caution": "Some of these results are doubtful; see the notes after them.", "structure": {"cell": {"a": 8.004, "c": 7.501}, "sites": [["Zn", "2d", "1/3", "2/3", 0.0418], ["Zn", "2d", "1/3", "2/3", 0.4501], ["B", "2c", 0, 0, 0.1797], ["S", "6g", 0.0402, 0.3514, 0.7479], ["O", "1a", 0, 0, 0], ["O", "6g", 0.0596, 0.8664, 0.2613], ["O", "6g", 0.1187, 0.6035, 0.2466], ["O", "6g", 0.1571, 0.4187, 0.9096], ["O", "6g", 0.1524, 0.4268, 0.5854]], "relaxed_in": "r²SCAN", "starting_structure": "a calculated one from the Open Quantum Materials Database"}, "values": {"electron_frohlich_coupling": 2.8, "electron_polaron_binding_meV": 185, "electron_polaron_mass_m_e": 1.0, "hole_frohlich_coupling": 10.5, "hole_polaron_binding_meV": null, "hole_polaron_mass_m_e": null, "mean_longitudinal_polar_phonon_meV": 63}, "ground_state": {"method": "r²SCAN", "program": "dft", "energy_above_hull_meV_per_atom": 0, "magnetic_order": "none"}, "notes_on_the_results": {"notes": ["ε∞ is 2.73 and ε₀ is 7.33, and 1/ε∞ − 1/ε₀, as a mean over directions, is 0.231. The longitudinal polar modes that screen most lie between 26 and 161 meV. One mean stands for them only roughly.", "Electrons, at Γ: the conductivity mass is 0.59, and α uses ⟨√m⟩² = 0.59. Summed over the polar modes, α is 2.80, and with a mean phonon of 64 meV the length √(ħ/2mω) is 10.1 Å. The polaron is bound by 185 meV, and its mass is 1.0.", "Holes, at Γ: the conductivity mass is 8.9, and α uses ⟨√m⟩² = 8.3, over 2 bands. Summed over the polar modes, α is 10.52, and with a mean phonon of 63 meV the length √(ħ/2mω) is 2.7 Å. The polaron is bound by 918 meV, and its mass is 2200. With the band's anisotropy, the coupling is taken to add to the polaron's mass as α = 11.67 would in a round band. The bands' mixing, which is left out, would make the polaron heavier. By direction and band, the masses run from about 1.8 to 25 or more, so one mass stands for them only roughly. The polaron's binding and mass count as no value, since so strongly coupled a carrier may well trap itself and hop, which a large polaron's model doesn't describe."]}, "run_times": {"this_property": ["r²SCAN DFPT Γ-point phonons, permittivity and Born charges with their ground state (37 atoms, 3×3×3 k-mesh, further k-points of its own for the field's response): 1.9 min on 16 vCPUs (Intel Xeon).", "r²SCAN single point with band energies (37 atoms, 3×3×3 k-mesh, bands at 77 k-points): 39 s on 16 vCPUs (Intel Xeon).", "Together these used 40 vCPU-minutes."]}}